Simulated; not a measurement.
{"formula": "La3Au2Ga9", "space_group": "Immm", "property": "relaxed structure and formation energy", "method": {"name": "r²SCAN", "program": "dft", "known_error": "On alloys and other crystals with few anions or none in our tests, it missed measured formation enthalpies by 0.05 eV per atom and volumes by 1.5% on average. Its competing phases and elements may have used any of our builds. Put on one zero, their energies agreed within 0.13 meV per atom in nine of ten, but about one magnetic run in fifty ended in another state."}, "notes": ["A learned potential took the relaxation's first steps, and DFT finished it. No distortion of lower symmetry was looked for, except any that an order of spins or orbitals brings, so the crystal may be unstable against one.", "The values with spin–orbit coupling rest on a further run, with no atom moved. All the others leave it out.", "The hull is built from a list of measured and predicted phases of these elements, in the same method. Most of those were relaxed by a learned potential and then loosely by DFT, which in a few left the potential's cell as it was.", "In our tests the cohesive energies of 22 transition metals missed by 0.4 eV per atom on average, and a compound carries its elements' errors in proportion.", "The states at the Fermi level are averaged over about 0.1 eV.", "A label such as La1 counts that element's sites, in the structure's order.", "The formation energy is relative to double hcp La, fcc Au and α-Ga.", "Our list of phases has no other structure of this formula, so none was compared."], "values": {"formation_energy_eV_per_atom": -0.633, "energy_above_hull_meV_per_atom": 82, "cohesive_energy_eV_per_atom": 3.79, "band_gap_eV": 0.0, "states_at_fermi_level_per_eV_per_atom": 0.37, "unenhanced_sommerfeld_coefficient_mJ_per_K2_per_mol_of_atoms": 0.87, "density_g_per_cm3": 8.32, "volume_Å3_per_atom": 20.51, "magnetic_order": "none", "formation_energy_with_spin_orbit_eV_per_atom": -0.64, "band_gap_with_spin_orbit_eV": 0.0, "states_at_fermi_level_with_spin_orbit_per_eV_per_atom": 0.36, "dimensions_of_bonding": 3, "is_polar": false, "nearest_neighbours_Å": {"Ga–Ga": 2.59, "Au–Ga": 2.63, "La–Ga": 3.18}, "neighbours": {"La1": "12 Ga (4 at 3.27 and 8 at 3.35 Å) and 4 Au at 3.54 Å", "La2": "12 Ga at 3.18 to 3.62 Å and 2 Au at 3.26 Å", "Au": "8 Ga (2 at 2.63, 4 at 2.82 and 2 at 3.18 Å) and 4 La (2 at 3.26 and 2 at 3.54 Å)", "Ga1": "4 Ga at 2.94 Å, 4 La at 3.18 Å and 4 Au at 3.18 Å [cuboctahedron]", "Ga2": "4 Ga (2 at 2.66, 1 at 2.70 and 1 at 2.94 Å), 2 Au at 2.82 Å and 4 La (2 at 3.24, 1 at 3.27 and 1 at 3.62 Å) [3 more Ga at 3.56 to 3.65 Å]", "Ga3": "4 Ga (1 at 2.59, 2 at 2.66 and 1 at 2.70 Å), 1 Au at 2.63 Å and 4 La (2 at 3.22 and 2 at 3.35 Å)"}, "lowest_mixture_of_other_formulas": [{"formula": "LaAuGa3", "space_group": "I4mm", "share_of_atoms": 0.714, "formation_energy_eV_per_atom": -0.729, "structure_is_by_analogy": true}, {"formula": "LaGa3", "space_group": "C2/m", "share_of_atoms": 0.286, "formation_energy_eV_per_atom": -0.682, "structure_is_by_analogy": true}], "energy_above_that_mixture_meV_per_atom": 82}, "structure": {"cell": {"a": 4.383, "b": 10.158, "c": 12.896}, "sites": [["La", "2a", 0, 0, 0], ["La", "4i", 0, 0, 0.3214], ["Au", "4h", 0, 0.2269, 0.5], ["Ga", "2d", 0.5, 0, 0.5], ["Ga", "8l", 0, 0.2703, 0.1381], ["Ga", "8l", 0, 0.3727, 0.3313]], "relaxed_in": "r²SCAN", "before_relaxation": {"source": "a calculated one from the Alexandria database", "space_group": "Immm", "cell": {"a": 4.424, "b": 10.213, "c": 12.981}, "sites": [["La", "2a", 0, 0, 0], ["La", "4i", 0, 0, 0.3207], ["Au", "4h", 0, 0.2245, 0.5], ["Ga", "2d", 0.5, 0, 0.5], ["Ga", "8l", 0, 0.2703, 0.1381], ["Ga", "8l", 0, 0.3731, 0.331]]}}, "notes_on_the_results": {"notes": ["No lower state came from starting with parallel or opposed spins."]}, "run_times": {"relaxation_and_ground_state": ["The learned potential PET-MAD, first guess at the structure, which DFT may not use (14 atoms): 29 s on 4 vCPUs (AMD EPYC).", "r²SCAN single point, 4 runs (14 atoms): from 18 s (144 k-points, light settings) to 32 s (40 k-points, spin-polarised) on 4 vCPUs (Intel Xeon), summing to 90 s.", "r²SCAN single point, 10 runs: from 9 s (14 atoms, 135 k-points, spin-polarised, light settings) to 56 s (28 atoms, 72 k-points, spin-polarised, light settings) on 16 vCPUs, summing to 4.1 min.", "r²SCAN relaxation, 2 runs (14 atoms): 13 s (135 k-points, 6 steps) and 69 s (324 k-points, 5 steps) on 16 vCPUs.", "r²SCAN single point with band energies (14 atoms, 160 k-points, bands at 148 k-points): 12 s on 16 vCPUs (AMD EPYC).", "r²SCAN single point with density of states (14 atoms, 81 k-points, 648-point k-mesh for the density of states): 9 s on 16 vCPUs (AMD EPYC).", "r²SCAN+SOC single point with density of states (14 atoms, 81 k-points, 648-point k-mesh for the density of states): 28 s on 16 vCPUs (AMD EPYC).", "Together these used 1.8 vCPU-hours."]}}